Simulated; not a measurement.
{"formula": "Ba3NiC4", "space_group": "C2/m", "property": "Bader charges", "method": {"name": "r²SCAN, with Bader's analysis of the density", "program": "our DFT code", "known_error": "In our tests on over 100 crystals, our DFT code's and VASP's mean charges of an element differed by 0.01 e in the median, and by about 0.3 e at most, in perchlorates, where our DFT code's match a calculation with all the electrons."}, "notes": ["Sites are numbered by element in the order of the structure's list, and are given only where an element's atoms differ by 0.05 e or more.", "A Bader charge is not an oxidation state: in a salt it's usually smaller, and in an alloy it also counts how the atoms share the space.", "Our own script averages the atoms' charges, and gives any maximum of the density on a bond between two like atoms of a non-metal or metalloid to those atoms.", "Electrons between the atoms, as in an electride, count as an atom's unless the density has a maximum there."], "values": {"mean_charges_e": {"Ba": 1.26, "Ni": -0.2, "C": -0.9}, "charges_of_unlike_sites_e": {"C1": -0.85, "C2": -0.95}, "mean_basin_volumes_Å3": {"Ba": 27.4, "Ni": 19.5, "C": 16.8}}, "structure": {"cell": {"a": 16.906, "b": 4.091, "c": 4.941, "beta": 99.44}, "sites": [["Ba", "2a", 0, 0, 0], ["Ba", "4i", 0.1722, 0, 0.717], ["Ni", "2d", 0, 0.5, 0.5], ["C", "4i", 0.3475, 0, 0.7716], ["C", "4i", 0.4097, 0, 0.6498]], "relaxed_in": "r²SCAN", "starting_structure": "a calculated one from the Alexandria database"}, "ground_state": {"method": "r²SCAN", "program": "our DFT code", "energy_above_hull_meV_per_atom": 19, "magnetic_order": "none"}, "run_times": {"this_property": ["Our DFT code, r²SCAN single point with Bader charges (8 atoms, 576 k-points): 9 s on 16 vCPUs (AMD EPYC)."]}}